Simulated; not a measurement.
{"material": "amorphous SiO₂/largely crystalline HfO₂ with an oxide layer of 50% B and 50% Dy", "family": "dipole layers between amorphous silica and largely crystalline hafnia", "design": {"dopant": "B", "codopant": "Dy", "share": 50}, "added_cations_1e14_per_cm2": {"B": 3.63, "Dy": 3.63}, "method": "Learned potentials made this structure. NEP89 quenched the two films, and PET-MAD relaxed them, and then, with every mass set to 25 u, melted the middle of the stack at 5000 K, held it at 3200 K for 4.5 ps, cooled it to 1400 K in 9 ps and then to 100 K, and relaxed it. r²SCAN in our DFT code at 500 eV (PAW, Γ point, dipole correction) then relaxed it for up to 12 steps, towards 0.12 eV/Å. Atoms tagged 0 stayed where the potentials put them, and those tagged 2 moved as one body. The undoped stacks' and crystalline oxides' values were calculated beforehand in our DFT code, with the same PAW files. A threshold shift is the vacuum step of a blank, which is the same stack with a layer of HfO₂, less this stack's. The learned potential is poor for open 4f shells, so it melted Y in place of Dy, and only the DFT relaxation tells the two apart. There Dy is trivalent, with its 4f electrons held in the core, so their levels are left out of the gap.", "check_against_measurements": "This method missed its check: for six elements, differences between mean shifts were 0.32 V off, where 0.25 was allowed and predicting no change gives 0.44. That supports a large change's direction, and not its size. The other quantities are unchecked. No measured shift was compared for B. Measured with Dy alone, in other stacks: about −0.25 V from a 1 nm cap, of which an unknown share reached the interface (Van Elshocht et al., Journal of Vacuum Science and Technology B 27, 209, 2009).", "limits": "There is no silicon channel, gate metal or fixed charge, and the layer was put at the interface by hand. The potentials have no explicit long-range electrostatics. PET-MAD's energies favour large dipoles more than r²SCAN's do, so it probably exaggerates differences between layers. The slab's free faces can set its gap. The melt's height is fixed by an assumed volume for each oxide, which the added thickness mostly repeats.", "note": "This is one small glass. Its step scatters from glass to glass by 0.6 to 1.2 V, depending on the layer, so only the mean of many is a prediction. A state's shares are as our DFT code divides it among the atoms, and another division would give other shares.", "caution": "Some of these results are doubtful; see the notes after them.", "zero_of_the_shifts": "The blank only adds HfO₂ to HfO₂, which should shift nothing, yet its vacuum step lies 0.26 ± 0.05 V from that of the stack with no layer, for an unknown cause. So the zero of these shifts is unsure by about that much, and those from the blank were mostly more negative than the measured ones.", "threshold_shift_of_all_cells_V": {"mean": -0.361, "standard_error": 0.077, "cells": 128, "mean_from_the_stack_with_no_layer": -0.097}, "r2SCAN": {"vacuum_step_hafnia_less_silica_eV": -1.243, "slab_gap_eV": 3.987, "highest_filled_state_shares": {"O": 0.96, "Si": 0.0, "Hf": 0.04, "B": 0.0, "Dy": 0.0}, "lowest_empty_state_shares": {"O": 0.45, "Si": 0.0, "Hf": 0.54, "B": 0.0, "Dy": 0.0}, "threshold_shift_V": 0.072, "largest_force_left_eV_per_angstrom": 0.474, "dopants": {"B": {"effective_coordination_number": 3.09, "oxygen_bond_angstrom": 1.397, "share_of_its_oxygens_on_Si": 0.58, "share_of_its_oxygens_on_Hf": 0.33}, "Dy": {"effective_coordination_number": 5.27, "oxygen_bond_angstrom": 2.268, "share_of_its_oxygens_on_Si": 0.6, "share_of_its_oxygens_on_Hf": 0.6}}, "Si_O_Si_bridges": 39, "oxygens_on_one_Si": 18, "O_O_bonds": 0}, "structure_from_the_learned_potentials": {"cell_angstrom": [10.5, 10.5, 29.0], "elements": "O O O O O Si Si O O O O O O O Si O O Si O O O Si Si Si Si O O Si O O O Si O Si O O O O O O O Si O O O Si O Si O O Si Si O O Si O Si O O Si Si O O O Si O Si O O Si O Si Hf Hf Hf Hf Hf O O O O Hf O O Hf O Hf Hf Hf O O O O Hf O Hf O O O O O O O O O O O O O O O Hf Hf O Hf O Hf O O O Hf O Hf O O O O Hf O Hf O Hf Hf Hf O O O O O O O O O Hf O O B O Dy O O Dy O O O B O O B B Dy O O Dy", "tags": "11101111001111100001111010001011000001101101100001000001001011000110000121212121212221212211122211122221221121121221221211112211111121221221221111111111111111111111", "positions_angstrom": [[5.111, 0.692, 13.451], [2.217, 7.523, 10.545], [2.206, 4.469, 10.108], [6.349, 4.383, 5.864], [6.96, 8.978, 9.385], [5.293, 9.805, 14.307], [1.385, 7.496, 11.936], [5.582, 6.776, 12.153], [3.03, 7.819, 6.216], [0.044, 4.913, 8.595], [0.08, 0.215, 10.159], [8.056, 9.25, 17.261], [8.014, 10.344, 11.461], [7.294, 4.883, 11.239], [5.952, 5.888, 16.923], [4.617, 9.996, 6.385], [5.6, 1.878, 5.87], [1.66, 4.864, 8.651], [2.139, 3.711, 7.619], [2.205, 6.814, 13.272], [7.602, 7.793, 11.721], [7.71, 3.332, 10.938], [2.468, 8.813, 9.521], [7.954, 4.515, 6.128], [6.035, 5.801, 10.85], [3.749, 8.804, 8.565], [10.024, 2.492, 7.55], [2.183, 3.877, 5.998], [6.594, 2.714, 9.958], [4.959, 3.397, 7.944], [0.824, 8.993, 12.163], [0.328, 1.226, 13.926], [3.728, 3.622, 5.568], [8.817, 10.15, 6.265], [9.662, 0.844, 5.533], [1.021, 2.878, 5.402], [1.15, 9.013, 8.563], [7.671, 2.551, 12.328], [6.339, 6.517, 9.436], [2.187, 6.271, 8.056], [9.955, 2.59, 13.63], [3.547, 3.857, 10.806], [5.723, 0.973, 8.343], [9.401, 8.489, 9.984], [2.55, 10.087, 10.566], [6.803, 7.678, 8.415], [1.872, 5.429, 5.589], [10.202, 9.527, 9.047], [5.679, 7.827, 7.246], [6.222, 8.826, 13.343], [5.149, 3.364, 6.316], [10.038, 2.383, 5.922], [9.385, 9.998, 7.766], [8.171, 4.303, 7.744], [5.798, 0.552, 6.761], [4.706, 4.945, 10.581], [9.48, 3.697, 8.492], [8.848, 3.365, 5.382], [1.244, 1.002, 12.518], [4.233, 8.568, 7.051], [7.988, 8.978, 10.668], [9.076, 3.274, 10.012], [7.244, 10.468, 6.381], [8.555, 5.945, 5.612], [9.135, 7.288, 6.331], [4.015, 2.432, 10.116], [5.312, 2.342, 9.114], [8.223, 7.359, 7.69], [0.26, 7.228, 6.509], [1.817, 6.752, 6.544], [8.934, 8.699, 5.53], [1.136, 10.378, 11.337], [0.979, 1.36, 23.182], [8.338, 4.905, 18.957], [3.573, 3.11, 22.097], [4.524, 8.33, 19.314], [8.822, 6.61, 22.073], [9.735, 0.938, 17.185], [2.457, 4.859, 21.801], [3.298, 3.65, 12.371], [7.702, 4.861, 21.789], [9.846, 9.225, 16.201], [4.944, 3.114, 23.57], [7.386, 10.104, 23.607], [6.238, 1.358, 23.193], [9.161, 10.122, 19.989], [3.574, 6.612, 22.094], [6.382, 10.367, 17.529], [8.82, 10.11, 22.072], [2.13, 3.108, 23.618], [5.145, 1.269, 18.504], [3.521, 6.486, 19.908], [6.346, 10.339, 15.451], [6.239, 4.86, 23.19], [10.188, 3.11, 23.548], [0.983, 4.858, 23.183], [10.209, 8.171, 18.031], [2.623, 8.359, 18.448], [3.178, 3.663, 15.161], [4.983, 1.366, 21.611], [4.984, 8.36, 21.61], [7.387, 6.61, 23.604], [2.129, 6.61, 23.61], [3.656, 10.108, 20.023], [7.703, 8.359, 21.786], [10.231, 1.363, 21.592], [7.597, 1.272, 18.664], [1.143, 1.777, 19.145], [10.231, 8.364, 21.594], [1.53, 1.624, 14.918], [4.705, 9.269, 17.442], [6.24, 8.358, 23.188], [1.988, 3.046, 16.628], [7.387, 3.111, 23.606], [0.982, 8.361, 23.181], [8.468, 6.611, 19.888], [3.572, 10.113, 22.093], [4.943, 10.113, 23.565], [5.54, 6.646, 18.353], [2.128, 10.111, 23.614], [3.076, 1.313, 19.165], [10.004, 5.367, 17.845], [6.256, 2.11, 19.839], [6.491, 9.152, 19.25], [10.19, 6.611, 23.548], [4.943, 6.612, 23.57], [2.494, 4.475, 18.074], [8.497, 8.497, 19.095], [8.906, 3.151, 19.887], [2.944, 8.737, 16.472], [3.931, 3.005, 19.962], [9.482, 5.615, 15.849], [8.82, 3.111, 22.074], [9.743, 1.391, 19.279], [2.455, 1.362, 21.798], [10.231, 4.858, 21.596], [5.537, 6.565, 15.543], [2.458, 8.364, 21.8], [4.981, 4.865, 21.611], [1.251, 9.538, 16.079], [10.187, 10.116, 23.547], [7.702, 1.36, 21.795], [6.411, 4.02, 19.294], [4.362, 4.816, 19.022], [8.615, 4.402, 14.544], [4.979, 4.593, 17.103], [9.02, 3.135, 14.483], [0.691, 5.448, 14.637], [3.651, 5.761, 14.827], [10.404, 3.141, 16.548], [2.939, 1.476, 17.21], [1.459, 6.559, 18.415], [3.92, 9.124, 14.728], [0.218, 6.39, 12.356], [2.521, 6.795, 16.349], [6.45, 7.801, 12.456], [8.542, 2.192, 15.472], [9.777, 0.047, 14.327], [0.941, 6.101, 13.509], [9.564, 2.059, 16.424], [3.327, 2.009, 13.657], [7.572, 5.519, 17.085], [9.392, 7.484, 15.381], [7.624, 0.724, 13.308]]}, "structure_after_r2SCAN": {"cell_angstrom": [10.5, 10.5, 29.0], "elements": "O O O O O Si Si O O O O O O O Si O O Si O O O Si Si Si Si O O Si O O O Si O Si O O O O O O O Si O O O Si O Si O O Si Si O O Si O Si O O Si Si O O O Si O Si O O Si O Si Hf Hf Hf Hf Hf O O O O Hf O O Hf O Hf Hf Hf O O O O Hf O Hf O O O O O O O O O O O O O O O Hf Hf O Hf O Hf O O O Hf O Hf O O O O Hf O Hf O Hf Hf Hf O O O O O O O O O Hf O O B O Dy O O Dy O O O B O O B B Dy O O Dy", "tags": "11101111001111100001111010001011000001101101100001000001001011000110000121212121212221212211122211122221221121121221221211112211111121221221221111111111111111111111", "positions_angstrom": [[5.243, 1.044, 13.011], [2.261, 7.501, 10.468], [2.176, 4.448, 10.11], [6.349, 4.383, 5.864], [6.928, 8.993, 9.339], [5.182, 10.151, 13.846], [1.428, 7.488, 11.845], [5.494, 6.782, 12.002], [3.03, 7.819, 6.216], [0.044, 4.913, 8.595], [0.109, 0.216, 10.138], [8.035, 9.348, 16.732], [7.982, 10.493, 11.234], [7.277, 4.964, 11.108], [6.014, 6.18, 16.396], [4.617, 9.996, 6.385], [5.6, 1.878, 5.87], [1.66, 4.864, 8.651], [2.139, 3.711, 7.619], [2.287, 6.797, 13.121], [7.509, 7.918, 11.694], [7.693, 3.426, 10.892], [2.475, 8.812, 9.494], [7.954, 4.515, 6.128], [5.954, 5.795, 10.753], [3.749, 8.804, 8.565], [10.024, 2.492, 7.55], [2.183, 3.877, 5.998], [6.543, 2.65, 10.086], [4.959, 3.397, 7.944], [0.876, 8.981, 12.101], [0.222, 1.382, 13.587], [3.728, 3.622, 5.568], [8.817, 10.15, 6.265], [9.662, 0.844, 5.533], [1.021, 2.878, 5.402], [1.15, 9.013, 8.563], [7.721, 2.859, 12.434], [6.268, 6.508, 9.359], [2.187, 6.271, 8.056], [9.969, 2.692, 13.041], [3.509, 3.807, 10.8], [5.723, 0.973, 8.343], [9.379, 8.501, 9.979], [2.604, 10.078, 10.521], [6.803, 7.678, 8.415], [1.872, 5.429, 5.589], [10.202, 9.527, 9.047], [5.679, 7.827, 7.246], [5.826, 8.969, 12.95], [5.149, 3.364, 6.316], [10.038, 2.383, 5.922], [9.385, 9.998, 7.766], [8.171, 4.303, 7.744], [5.798, 0.552, 6.761], [4.681, 4.873, 10.515], [9.48, 3.697, 8.492], [8.848, 3.365, 5.382], [1.361, 1.019, 12.41], [4.233, 8.568, 7.051], [7.961, 9.046, 10.607], [9.048, 3.266, 10.0], [7.244, 10.468, 6.381], [8.555, 5.945, 5.612], [9.135, 7.288, 6.331], [3.965, 2.401, 10.072], [5.294, 2.332, 9.127], [8.223, 7.359, 7.69], [0.26, 7.228, 6.509], [1.817, 6.752, 6.544], [8.934, 8.699, 5.53], [1.2, 10.37, 11.282], [1.067, 1.606, 22.61], [8.382, 5.135, 18.436], [3.662, 3.356, 21.525], [4.558, 8.558, 18.776], [8.91, 6.856, 21.501], [9.568, 1.144, 16.546], [2.546, 5.105, 21.229], [3.294, 3.611, 12.365], [7.79, 5.107, 21.217], [9.829, 9.274, 15.675], [5.033, 3.36, 22.998], [7.475, 10.35, 23.035], [6.327, 1.605, 22.621], [9.225, 10.4, 19.4], [3.663, 6.858, 21.522], [6.415, 10.55, 17.029], [8.908, 10.356, 21.5], [2.219, 3.354, 23.046], [5.155, 1.48, 17.958], [3.568, 6.732, 19.347], [6.345, 10.485, 14.967], [6.327, 5.106, 22.618], [10.277, 3.356, 22.976], [1.072, 5.104, 22.611], [10.222, 8.386, 17.562], [2.608, 8.671, 17.963], [3.089, 3.645, 15.062], [5.072, 1.612, 21.039], [5.072, 8.606, 21.038], [7.476, 6.856, 23.032], [2.218, 6.856, 23.038], [3.717, 10.352, 19.47], [7.792, 8.606, 21.214], [10.319, 1.61, 21.02], [7.597, 1.512, 18.106], [1.139, 2.169, 18.35], [10.32, 8.61, 21.022], [1.219, 1.846, 14.75], [4.762, 9.42, 16.902], [6.329, 8.604, 22.616], [1.685, 3.125, 16.382], [7.475, 3.357, 23.034], [1.071, 8.607, 22.609], [8.496, 6.844, 19.362], [3.66, 10.359, 21.521], [5.031, 10.359, 22.993], [5.621, 6.878, 17.847], [2.217, 10.357, 23.042], [3.122, 1.523, 18.605], [10.049, 5.6, 17.41], [6.262, 2.367, 19.277], [6.517, 9.409, 18.754], [10.278, 6.857, 22.976], [5.031, 6.858, 22.998], [2.495, 4.701, 17.623], [8.531, 8.723, 18.598], [8.921, 3.37, 19.333], [2.934, 8.969, 16.001], [3.988, 3.228, 19.389], [9.472, 5.591, 15.356], [8.908, 3.357, 21.502], [9.71, 1.648, 18.595], [2.544, 1.608, 21.226], [10.32, 5.104, 21.024], [5.553, 6.851, 15.032], [2.546, 8.61, 21.228], [5.07, 5.111, 21.038], [1.205, 9.675, 15.605], [10.275, 10.362, 22.975], [7.791, 1.606, 21.223], [6.422, 4.243, 18.695], [4.366, 5.053, 18.455], [8.648, 4.596, 13.899], [4.982, 4.9, 16.512], [8.744, 3.27, 13.554], [0.845, 5.329, 14.44], [3.691, 5.653, 14.621], [9.993, 3.425, 16.163], [2.942, 1.582, 16.679], [1.487, 6.786, 17.893], [3.659, 9.996, 14.326], [0.298, 6.34, 12.21], [2.608, 7.016, 15.937], [6.274, 7.88, 12.268], [8.372, 2.342, 14.78], [9.7, 0.144, 13.911], [1.056, 6.025, 13.332], [9.292, 2.286, 15.82], [3.256, 1.959, 13.718], [7.599, 5.698, 16.554], [9.56, 7.496, 14.905], [7.598, 0.787, 13.122]]}, "notes_on_the_results": {"known_limit": "Where our DFT code holds a lanthanide's 4f shell in the core, it uses pslibrary's PAW files with an added f projector. That projector was set by agreement with VASP, so a repeat in VASP isn't wholly independent. "}, "run_times": ["melt and quench of 2 cells with the learned potential PET-MAD, 64 runs (164 atoms): 2,063 to 5,415 s each on 4 vCPUs (AMD EPYC, Intel Xeon).", "r²SCAN relaxation in our DFT code, 128 runs (164 atoms): 121 to 945 s each on 16 vCPUs (AMD EPYC, Intel Xeon).", "HSE06 single point in our DFT code, 4 runs (164 atoms): 488 to 1,310 s each on 16 vCPUs (AMD EPYC, Intel Xeon)."]}